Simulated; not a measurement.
{"formula": "LiNiPO4", "space_group": "Cmcm", "property": "dielectric response", "method": {"name": "r²SCAN+U (U = 2.4 eV on Ni) finite displacements for the vibrations and the Born charges, by forces and Berry phases, and HSE06 perturbation theory for the electronic permittivity, at 0 K, in its magnetic order", "program": "dft", "known_error": "In our tests of this method on magnetic insulators in which HSE06 gave a value, most of them with a U, the electronic permittivity was typically 5% from the measured one (12 crystals, whose mean errors reached 10%), and the static one typically 7% (15, many measured at room temperature, whose mean errors reached 21%)."}, "notes": ["Perturbation theory here doesn't take r²SCAN with spin, so the electronic permittivity is HSE06's, on the same structure.", "The indices and the reflectance, at normal incidence, hold well below the gap and above the vibrations, and the polarisability is by Clausius and Mossotti's relation. A single permittivity is a mean over directions, and the single index and the reflectance follow from the mean electronic permittivity. The principal indices are listed lowest first, and the birefringence is their spread.", "Tensors have x along a and y in the plane of a and b, and a Born tensor is that of the atom at its site's listed position, with a row for each direction of the field. An element's sites are numbered in the structure's order.", "The listed frequencies are harmonic, at Γ and transverse, with each degenerate set given once. Stability away from Γ wasn't calculated.", "The remaining notes are on the crystal's structure and ground state.", "The measured crystal that matches it was made under high pressure, and may be only metastable at normal pressure.", "In our tests on oxides of divalent Mn or Ni, the gap in r²SCAN with a U was mostly too narrow, by up to 1.8 eV.", "r²SCAN+U can choose the wrong magnetic order, or give one to a crystal that really has none."], "structure": {"cell": {"a": 5.376, "b": 8.143, "c": 6.11}, "sites": [["Li", "4c", 0, 0.3295, 0.25], ["Ni", "4a", 0, 0, 0], ["P", "4c", 0, 0.6491, 0.25], ["O", "8f", 0, 0.2462, 0.5443], ["O", "8g", 0.2308, 0.531, 0.25]], "relaxed_in": "r²SCAN+U (U = 2.4 eV on Ni)", "starting_structure": "a measured one from the Crystallography Open Database"}, "values": {"static_permittivity": 8.37, "electronic_permittivity": 3.06, "ionic_permittivity": 5.31, "refractive_index": 1.75, "principal_refractive_indices": [1.732, 1.758, 1.759], "birefringence": 0.027, "reflectance_below_the_gap": 0.074, "electronic_polarisability_Å3_per_formula_unit": 6.5, "static_permittivity_tensor": [[12.3, 0, 0], [0, 6.75, 0], [0, 0, 6.01]], "electronic_permittivity_tensor": [[3.09, 0, 0], [0, 3.1, 0], [0, 0, 3.0]], "born_charges_e": [{"site": "Li", "mean": 1.12, "tensor": [[1.07, 0, 0], [0, 1.14, 0], [0, 0, 1.14]]}, {"site": "Ni", "mean": 2.23, "tensor": [[2.25, 0, 0], [0, 2.27, 0.21], [0, -0.19, 2.17]]}, {"site": "P", "mean": 3.63, "tensor": [[3.86, 0, 0], [0, 3.72, 0], [0, 0, 3.3]]}, {"site": "O1", "mean": -1.66, "tensor": [[-1.15, 0, 0], [0, -1.97, -0.59], [0, -0.56, -1.87]]}, {"site": "O2", "mean": -1.82, "tensor": [[-2.44, 0.72, 0], [0.64, -1.6, 0], [0, 0, -1.43]]}], "infrared_active_frequencies_cm-1": [184, 194, 219, 249, 257, 274, 322, 363, 391, 507, 511, 526, 594, 599, 909, 916, 1065, 1092], "permittivity_that_each_adds": [1.95, 0.01, 0.27, 0.19, 0.1, 0.55, 0.37, 0.21, 0.31, 0.23, 0.07, 0.05, 0.14, 0.11, 0.35, 0.06, 0.16, 0.16], "other_optical_frequencies_cm-1": [145, 173, 188, 220, 249, 252, 260, 304, 369, 377, 444, 449, 456, 511, 553, 620, 642, 898, 928, 1052, 1146], "highest_polar_longitudinal_frequency_cm-1": 1187}, "measured": ["Measured on LiNiPO4 (Pnma): refractive index 1.698 (single crystal, at 632.8 nm, least principal value, Brewster angle).", "Measured on LiNiPO4 (Pnma): refractive index 1.713 (single crystal, at 632.8 nm, greatest principal value, Brewster angle).", "Measured on LiNiPO4 (Pnma): refractive index 1.709 (single crystal, at 632.8 nm, middle principal value, Brewster angle).", "Measured on LiNiPO4 (Pnma): static permittivity 5.18 (ceramic, microwave frequency, sintered at 825 C, over 95% dense)."], "ground_state": {"method": "r²SCAN+U", "program": "dft", "energy_above_hull_meV_per_atom": 0, "magnetic_order": "antiferromagnetic"}, "notes_on_the_results": {"notes": ["Of the 5.31 that the ions add to the mean permittivity, 1.95 comes from the vibration at 184 cm⁻¹ (kinetic energy 58% O, 23% Li and 16% Ni) and 0.55 from that at 274 cm⁻¹ (62% O and 34% Ni). The polar vibrations' mean frequency, weighted by what each adds and taken over inverse squares, is 249 cm⁻¹.", "The lowest optical vibration's kinetic energy is 58% O, 30% P and 13% Li, and the highest one's 56% O and 44% P.", "The structure's symmetry forbids piezoelectricity.", "For comparison, the crystal was relaxed again and calculated wholly in PBEsol, with a U of 6.2 eV on Ni. Its volume there is 0.1% larger. Its gap on the k-mesh is then 3.50 eV. That gives a mean electronic permittivity of 3.35 and a static one of 8.95, with the lowest vibration at 140 cm⁻¹. That relaxation, and any run in PBEsol with phonons or Berry phases, count in this record's times, but not in its values."]}, "run_times": {"this_property": ["r²SCAN+U finite-difference Γ-point phonons with their ground state (28 atoms, 36 k-points, spin-polarised): 2.3 min on 16 vCPUs (AMD EPYC).", "r²SCAN+U single point with Berry-phase polarisation, 17 runs (28 atoms, 60 k-points, spin-polarised): 7 to 45 s each on 16 vCPUs, summing to 6.8 min.", "HSE06 single point (28 atoms, 12 k-points, spin-polarised): 18 s on 16 vCPUs (AMD EPYC).", "HSE06 DFPT permittivity and Born charges with their ground state (28 atoms, 12 k-points, further k-points of its own for the field's response, spin-polarised): 3.2 min on 16 vCPUs (AMD EPYC).", "PBEsol+U single point, 2 runs (28 atoms, spin-polarised): 18 s (36 k-points) and 54 s (144 k-points) on 4 vCPUs (Intel Xeon).", "PBEsol+U relaxation (28 atoms, 36 k-points, spin-polarised, 6 steps): 22 s on 4 vCPUs (Intel Xeon 6975P-C).", "PBEsol+U single point with band energies, 2 runs (28 atoms, 144 k-points, spin-polarised): 38 s (bands at 15 k-points) and 60 s (bands at 73 k-points) on 4 vCPUs (Intel Xeon 6975P-C).", "PBEsol+U DFPT Γ-point phonons, permittivity and Born charges with their ground state (28 atoms, 36 k-points, further k-points of its own for the field's response, spin-polarised): 2.4 min on 16 vCPUs (AMD EPYC).", "Together these used 4.2 vCPU-hours."]}}